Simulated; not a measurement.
{"formula": "Zr2CuGa2", "space_group": "C2/m", "property": "optical response and colour of a metal", "method": {"name": "r²SCAN", "program": "dft", "known_error": "In our tests on 21 metals, its reflectance near 633 nm missed the measured one by 4 percentage points in the median, but by 19 to 28 in copper, TiN and AuAl₂, and in an earlier test by 38 in VN."}, "notes": ["The spectrum is that of independent particles, without local fields or spin–orbit coupling. The free electrons' damping isn't calculated, but taken as 0.1 eV. The transitions between bands are smeared by 0.1 eV, and their lifetimes, which would smooth peaks and dips, are left out.", "A reflectance is a flat surface's at normal incidence, and the colour is that of its mirror reflection in daylight. They and ε are means over polarisations. The film is free-standing and has that mean ε, and the sunlight is AM1.5G. The sphere is far smaller than the wavelength, and a value for a range is a mean over photon energy.", "r²SCAN puts the filled d bands of Cu too high, so any transitions from them begin too low, in a true metal by some tenths of an eV.", "The lowest plasmon is taken as the first energy at which ε₁ rises through zero with an ε₂ under 2, or under 5 if that zero is sharp. The strongest peak of energy loss can lie far higher. Over 8 eV ε₁ often grazes zero, so the plasmon can be many eV wide, and another zero could have counted. Its energy hasn't been tested against measurement."], "values": {"unscreened_plasma_energy_of_free_electrons_eV": 3.22, "least_unscreened_plasma_energy_over_polarisations_eV": 2.96, "polarisation_of_plasmon_and_onset": "in the direction in which the crystal conducts best", "lowest_plasmon_eV": 15.87, "interband_onset_eV": null, "reflectance_percent": {"450 nm": 43, "550 nm": 46, "633 nm": 49, "650 nm": 50}, "permittivity_at_633_nm": {"ε1": 0.86, "ε2": 16}, "interband_ε2": {"0.5 eV": 41, "0.75 eV": 44, "1 eV": 35, "1.25 eV": 29, "1.5 eV": 22, "2 eV": 15, "3 eV": 11, "5 eV": 10}, "colour_CIELAB": {"L*": 74, "a*": 2, "b*": 4, "C*": 4}, "sunlight_absorbed_by_an_opaque_piece_percent": 47, "daylight_through_a_10_nm_film_percent": 31, "width_of_hyperbolic_range_eV": 0.0, "absorption_of_a_small_sphere_in_water_um2_per_um3": {"400 to 700 nm": 17, "700 to 1350 nm": 5.7}, "mean_interband_ε2_from_800_to_2500_nm": 35}, "structure": {"cell": {"a": 10.016, "b": 4.069, "c": 9.661, "beta": 117.29}, "sites": [["Zr", "4i", 0.0033, 0, 0.3231], ["Zr", "4i", 0.1832, 0, 0.0969], ["Cu", "4i", 0.278, 0, 0.653], ["Ga", "4i", 0.356, 0, 0.4351], ["Ga", "4i", 0.4767, 0, 0.1183]], "relaxed_in": "r²SCAN", "starting_structure": "a calculated one from the Alexandria database"}, "ground_state": {"method": "r²SCAN", "program": "dft", "energy_above_hull_meV_per_atom": 6, "magnetic_order": "none"}, "notes_on_the_results": {"notes": ["The free electrons' plasma energy is 3.22 eV (3.7 at 17° from c, 3.0 at 44° from a and 3.0 along b). The plasmon is given for light polarised in the direction in which the crystal conducts best. That polarisation's ε₁ first rises through zero at 0.61 eV, but with an ε₂ of 55 that is too damped to count as a plasmon. The lowest zero that is sharp, or has little loss, is the plasmon at 15.87 eV.", "For light polarised in the direction in which the crystal conducts best, the ε₂ of the transitions between bands is already over 1 at 0.3 eV, the lowest energy that is looked at, so no onset is given. A clear window, in which it stays under 1 just above the plasmon, is looked for only where the plasmon lies under 5 eV.", "At 633 nm, by axis, ε is −1.2 + 12i nearly perpendicular to the ab plane, 1.1 + 18i at 8° from a and 2.6 + 17i along b. Depending on the polarisation, the reflectance runs from 47 to 51%, a contrast of 4 points.", "The absorption of a small sphere of it in water has no strong, clear peak between 0.5 and 5 eV, but rises to 42 μm² per μm³ by 5 eV. The sphere's plasmon needs ε₁ near −3.5 and a small ε₂.", "From 4.73 eV to 6.50 eV, ε₁ is negative for one polarisation and positive for another, and that is the widest of several such stretches. But to count as hyperbolic it has to be larger in size than ε₂ in both, and no such range is 0.05 eV wide. Within that stretch it comes nearest at 5.64 eV, where ε is −1.9 + 9.8i along b and 1.7 + 9.3i at 9° from a."]}, "run_times": {"this_property": ["r²SCAN single point with independent-particle optics (10 atoms, 450 k-points, 72 empty bands, k·p interpolation between the k-points): 11 min on 16 vCPUs (AMD EPYC)."]}}